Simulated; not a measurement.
{"formula": "Hf", "space_group": "P6_3/mmc", "property": "Bader charges", "method": {"name": "r²SCAN, with Bader's analysis of the density", "program": "our DFT code", "known_error": "In our tests on over 100 crystals, our DFT code's and VASP's mean charges of an element differed by 0.01 e in the median, and by about 0.3 e at most, in perchlorates, where our DFT code's match a calculation with all the electrons."}, "notes": ["Sites are numbered by element in the order of the structure's list, and are given only where an element's atoms differ by 0.05 e or more.", "A Bader charge is not an oxidation state: in a salt it's usually smaller, and in an alloy it also counts how the atoms share the space.", "Our own script averages the atoms' charges, and gives any maximum of the density on a bond between two like atoms of a non-metal or metalloid to those atoms.", "Electrons between the atoms, as in an electride, count as an atom's unless the density has a maximum there.", "The values leave out spin–orbit coupling.", "The remaining notes are on the crystal's structure and ground state.", "A crystal with this formula and space group has been made, but this one began from another, predicted structure, and needn't have the same arrangement of atoms."], "structure": {"cell": {"a": 3.193, "c": 10.196}, "sites": [["Hf", "2a", 0, 0, 0], ["Hf", "2c", "1/3", "2/3", 0.25]], "relaxed_in": "r²SCAN", "starting_structure": "a calculated one from the Alexandria database"}, "values": {"mean_charges_e": {"Hf": 0.01}, "charges_of_unlike_sites_e": {"Hf1": 0.21, "Hf2": -0.19}, "mean_basin_volumes_Å3": {"Hf": 22.4}}, "ground_state": {"method": "r²SCAN", "program": "our DFT code", "energy_above_hull_meV_per_atom": 55, "magnetic_order": "none"}, "notes_on_the_results": {"notes": ["The remaining notes are on the crystal's structure and ground state.", "Another structure of this formula, a measured one (COD 1539076) in space group P6_3/mmc too but with its atoms arranged differently, lies 55 meV per atom below the crystal."]}, "run_times": {"this_property": ["Our DFT code, r²SCAN single point with Bader charges (4 atoms, 3,087 k-points): 42 s on 4 vCPUs (AMD EPYC)."]}}